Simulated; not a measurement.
{"formula": "Pb2ZrTiO6", "space_group": "I4mm", "property": "core-level shift in X-ray photoemission", "of": {"line": "Pb 4f", "reference": "lead, in space group 225"}, "method": {"name": "r²SCAN without spin–orbit coupling, with a core electron taken out of one atom in a supercell of 80 atoms, and the valence electrons relaxed (ΔSCF). Our own script subtracts the reference crystal's result", "program": "VASP 6.6.1, with our DFT code and pydefect 0.10.1 for a charged supercell's images", "known_error": "In our tests on 16 lines of oxides with a gap, 11 shifts were 0.4 to 1.5 eV above the measured ones, by 1.1 on average, and the others, which were Ti's and those of the narrow-gap Bi₂O₂Se, were up to 0.8 below them."}, "notes": ["The hole leaves the supercell charged. The screening part includes a correction of +0.34 eV for its periodic images, with the electrons' permittivity of 5.8 to 6.1 that our DFT code gives in r²SCAN.", "Counted from the valence band's top, as the known error's measurements of such crystals are too, a shift tells as much of that top as of the atom's charge. Counted from the Fermi level, as most spectra are, the line would lie higher by up to that top's real distance from the conduction band. The top is r²SCAN's, whose error differs between kinds of state, so a small shift between two crystals with unlike tops may be the functional's.", "A positive shift is a higher binding energy than the reference's. The initial-state part is from the level's depth in the ground state, and the screening part is positive where the hole is screened less well than in the reference. Satellites, vibrations and surfaces are left out.", "The level's depth is from the crystal's own cell, and the screening part from two runs of the supercell with the same settings, with the hole and without. There the hole's atom is a species of its own, and the others may have softer PAW files.", "The reference was calculated at its measured structure.", "The remaining notes are on the crystal's structure and ground state.", "The gap in r²SCAN is typically 20 to 30% too narrow, by our tests."], "caution": "The crystal's structure or ground state is in some doubt; see the notes after the results.", "values": {"binding_energy_from_the_valence_band_top_eV": 136.72, "binding_energy_shift_eV": -0.18, "initial_state_part_eV": -1.7, "screening_part_eV": 1.52, "counted_from": "the valence band's top", "reference_counted_from": "the Fermi level"}, "structure": {"cell": {"a": 5.679, "c": 8.428}, "sites": [["Pb", "4b", 0, 0.5, 0], ["Zr", "2a", 0, 0, 0.2235], ["Ti", "2a", 0, 0, 0.7208], ["O", "2a", 0, 0, 0.4527], ["O", "2a", 0, 0, 0.9351], ["O", "8c", 0.2427, 0.2427, 0.6829]], "relaxed_in": "r²SCAN", "starting_structure": "an ordered model of a disordered alloy, made by putting other elements into a structure from the Materials Project or the Crystallography Open Database and relaxing it with the learned potential PET-OMat"}, "ground_state": {"method": "r²SCAN", "program": "our DFT code", "energy_above_hull_meV_per_atom": 31, "magnetic_order": "none"}, "notes_on_the_results": {"notes": ["The remaining notes are on the crystal's structure and ground state.", "Another structure of this formula, one from the Materials Project in space group P4mm, lies 10 meV per atom below the crystal."]}, "run_times": {"this_property": ["Our DFT code, r²SCAN DFPT permittivity and Born charges with their ground state (10 atoms, 5×5×5 k-mesh, 5×5×5 k-mesh for the density and further k-points of its own for the field's response): 9 s on 16 vCPUs (AMD EPYC).", "pydefect, image-charge correction: 1 s on 4 vCPUs (Intel Xeon).", "Its runs, timed or not, include those on its reference."]}}